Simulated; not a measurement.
{"case": "Sn in place of Si at the interface of TiSi(111) on Si(001)", "method": "The results below are calculated by density functional theory, and not measured. Each follows the name of its functional. The learned potential PET-MAD relaxed 294 starting structures. From its lowest, r²SCAN in our DFT code (PAW, 500 eV, Gaussian smearing of 0.1 eV) relaxed 19 to 0.02 eV/Å on a shifted 3×2 k-mesh, and gave the listed sites' values on 6×4. The slab has a dipole correction. Its two ends are held, at the distance that PET-MAD's relaxation or else the clean cell gave, unless r²SCAN's stress across it was over 0.3 GPa and so reset that. HSE06, also in our DFT code, ran on the whole cell at r²SCAN's structures. Its value is its difference from r²SCAN on 3×2, added to r²SCAN's. Taking that on 2×1 instead moves the energies and shifts that are given by up to 0.02 eV. For 5 of HSE06's sites our DFT code warned that a state with a gap or unpaired electrons might lie lower, which wasn't pursued. Band edges are the bulk crystal's in the same functional, placed in the cell by the potential at its atoms. For the lower density, only each region's lowest site, and any undistorted rival of a distorted one, were relaxed again by r²SCAN in a wider cell, with spin where they had it and values on 2×3. The meshes leave a change of under about 0.03 eV between the densities unresolved. A site has spin only where a moment is given. Nothing has spin–orbit coupling.", "check_against_measurements": "This method failed its check against measurements: r²SCAN missed 14 segregation and partition energies at silicides and germanides by 0.46 eV (root mean square), against 0.28 eV for guessing zero, though nearly all of those rest on one study each and about half weren't at equilibrium. Its shifts at the lowest site missed 22 measured changes in the effective barrier, mostly at unknown densities of dopant, by 0.26 eV, against 0.29 eV for guessing no change, and had the right sign for only 11 of the 15 that were 0.1 eV or more. No measurement tested the segregation energy from the semiconductor's interior, which site is lowest, the barriers themselves, or any value in HSE06 or at the lower density.", "numerical_checks": "In 24 cases at contacts, r²SCAN single points in VASP came within 0.08 eV of our DFT code's for one segregation energy each and any shift, and a finer k-mesh moved those by up to 0.04 eV. A longer search found no lower site for that energy but for a form of Se in Si that only a dense sheet can take. A slab thinner by a fifth moved four dopants' energies at one contact by up to 0.07 eV from the semiconductor's interior and 0.13 eV from the metal's.", "limits": "This is one ordered interface at 0 K, with one dopant atom in each cell. It has no steps, dislocations, vacancies, clusters or second phases, which can dominate a real sample, and nothing tests whether so much of the dopant would dissolve.", "interface": "Calculated figures here are r²SCAN's, unless another method is named. TiSi (FeB type, space group Pnma, with a = 6.51, b = 3.63 and c = 4.99 Å before straining) is laid with its (111) face on Si(001), and its [1 0 −1] direction along the semiconductor's [1 0 0]. The semiconductor has r²SCAN's own lattice, and the contact is strained to fit it, by −0.3% along that direction and +1.3% across it, with a shear strain of 2.8%. This orientation was picked because it fits a small cell, and needn't be the one in which a real film grows. The Si ends in a plane of 6 Si, with 1 bond between those atoms. The next plane has 3 Si, and the one over it 4 Ti and 2 Si. The bonds from the semiconductor to the contact, up to 1.2 times the sum of the covalent radii, are 14 Si–Ti of 2.57 to 3.15 Å and 7 Si–Si of 2.34 to 2.54 Å. The slab has 29 Å of the semiconductor under 16 Å of the contact. The contact's far face is held on the strained crystal's sites, and is bare. Hydrogen closes every bond of the semiconductor's far face. The learned potential PET-MAD searched over where each crystal ends and how the two lie, with single atoms of Ti and Si added or removed, and r²SCAN relaxed 10 of its lowest structures. The lowest of those was taken. Short anneals with that potential then found no lower arrangement of the same atoms. The search may have missed a lower structure, and kept only abrupt ones, so any mixing or further reaction of the two crystals is left out. The structure wasn't compared with a measured one.", "definitions": "The segregation energy is that of the cell with Sn on the lowest site found at the interface, less that with it on the lowest found in one side's interior, both in place of Si. It is negative where the dopant prefers the interface, which reaches from about 3.9 Å under the boundary to 3.5 Å over it. The boundary is the height at which Si, below, meets TiSi. The energies in sites count from that lowest site at the interface. Every cell is neutral and has one dopant, so in an interior too the dopants form a sheet. Its carriers can pass to the other side, 1 to 2 nm away, so that reference isn't a bulk crystal's at a set Fermi level. The shift is the doped cell's barrier for electrons less the clean cell's, from the electrostatic potential at the deep atoms of each side, so that it includes any band bending in the first 1 to 2 nm. The barrier for holes changes by as much the other way. A barrier lies between the Fermi level and a band edge of bulk Si, and is negative where the Fermi level is in that band. Sn was also tried in place of Ti or as an interstitial, with DFT only where the potential put that near the lowest. Sites that replace different atoms are compared at the chemical potentials that the crystals Si and TiSi set.", "dopant_density_in_1e14_per_cm2": 1.12, "segregation_energy_eV": {"from the interior of Si": {"r2SCAN": -0.54, "HSE06": -0.54}, "from the interior of TiSi": {"r2SCAN": -1.79, "HSE06": -1.84}}, "electron_barrier_shift_eV": {"r2SCAN": -0.01, "HSE06": -0.01}, "lowest_site_at_the_interface": {"relaxed_in": "r2SCAN", "place": "the first atomic layer of Si", "sort": "in place of Si", "height_over_the_boundary_A": -0.2, "neighbours": "3 Si at 2.55 to 2.72 Å and 3 Ti at 2.80 to 3.23 Å", "replaces_atom": 120}, "partition_energy_eV": {"inside TiSi less inside Si": {"r2SCAN": 1.25, "HSE06": 1.3}}, "barriers_eV": {"r2SCAN": {"clean": {"for electrons": 0.38, "for holes": 0.4}, "doped": {"for electrons": 0.37, "for holes": 0.41}}, "HSE06": {"clean": {"for electrons": 0.52, "for holes": 0.63}, "doped": {"for electrons": 0.51, "for holes": 0.64}}}, "at_a_lower_density_in_r2SCAN": {"dopant_density_in_1e14_per_cm2": 0.56, "segregation_energy_eV": {"from the interior of Si": -0.51, "from the interior of TiSi": -1.81}, "electron_barrier_shift_eV": -0.01, "neighbours_at_the_interface": "3 Si at 2.55 to 2.72 Å and 3 Ti at 2.79 to 3.22 Å"}, "sites": [{"relaxed_in": "r2SCAN", "place": "the interior of Si", "sort": "in place of Si", "height_over_the_boundary_A": -14.1, "neighbours": "4 Si at 2.52 to 2.54 Å", "replaces_atom": 72, "counts_as_the_interface": false, "energy_eV": {"r2SCAN": 0.54, "HSE06": 0.54}}, {"relaxed_in": "r2SCAN", "place": "the seventh atomic layer of Si", "sort": "in place of Si", "height_over_the_boundary_A": -8.6, "neighbours": "4 Si at 2.53 to 2.55 Å", "replaces_atom": 76, "counts_as_the_interface": false, "energy_eV": {"r2SCAN": 0.47}}, {"relaxed_in": "r2SCAN", "place": "the third atomic layer of Si", "sort": "in place of Si", "height_over_the_boundary_A": -3.0, "neighbours": "4 Si at 2.54 to 2.56 Å", "replaces_atom": 112, "counts_as_the_interface": true, "energy_eV": {"r2SCAN": 0.29, "HSE06": 0.28}, "electron_barrier_shift_eV": {"r2SCAN": -0.01, "HSE06": 0.0}}, {"relaxed_in": "r2SCAN", "place": "the second atomic layer of Si", "sort": "in place of Si", "height_over_the_boundary_A": -1.7, "neighbours": "4 Si at 2.57 to 2.58 Å", "replaces_atom": 125, "counts_as_the_interface": true, "energy_eV": {"r2SCAN": 0.11}, "electron_barrier_shift_eV": {"r2SCAN": -0.01}}, {"relaxed_in": "r2SCAN", "place": "the second atomic layer of Si", "sort": "in place of Si", "height_over_the_boundary_A": -1.6, "neighbours": "4 Si at 2.57 to 2.74 Å and 1 Ti at 3.17 Å", "replaces_atom": 113, "counts_as_the_interface": true, "energy_eV": {"r2SCAN": 0.05, "HSE06": 0.04}, "electron_barrier_shift_eV": {"r2SCAN": -0.02, "HSE06": -0.02}}, {"relaxed_in": "r2SCAN", "place": "the first atomic layer of Si", "sort": "in place of Si", "height_over_the_boundary_A": -0.6, "neighbours": "3 Si at 2.56 to 2.77 Å and 2 Ti at 2.75 to 3.11 Å", "replaces_atom": 132, "counts_as_the_interface": true, "energy_eV": {"r2SCAN": 0.08}, "electron_barrier_shift_eV": {"r2SCAN": -0.02}}, {"relaxed_in": "r2SCAN", "place": "the first atomic layer of Si", "sort": "in place of Si", "height_over_the_boundary_A": -0.2, "neighbours": "3 Si at 2.55 to 2.72 Å and 3 Ti at 2.80 to 3.23 Å", "replaces_atom": 120, "counts_as_the_interface": true, "energy_eV": {"r2SCAN": 0.0, "HSE06": 0.0}, "electron_barrier_shift_eV": {"r2SCAN": -0.01, "HSE06": -0.01}}, {"relaxed_in": "r2SCAN", "place": "the interior of TiSi", "sort": "in place of Si", "height_over_the_boundary_A": 8.3, "neighbours": "2 Si at 2.56 to 2.58 Å and 7 Ti at 2.64 to 2.94 Å", "replaces_atom": 215, "counts_as_the_interface": false, "energy_eV": {"r2SCAN": 1.82}}, {"relaxed_in": "r2SCAN", "place": "the interior of TiSi", "sort": "in place of Si", "height_over_the_boundary_A": 10.1, "neighbours": "2 Si at 2.54 to 2.58 Å and 7 Ti at 2.61 to 2.87 Å", "replaces_atom": 192, "counts_as_the_interface": false, "energy_eV": {"r2SCAN": 1.79, "HSE06": 1.84}}], "change_in_an_electrons_potential_energy": {"about": "In r²SCAN, with the dopant on that lowest site: the median over the other atoms in slices of 4 Å, against the deep atoms of Si.", "height_over_the_boundary_A": [-29, -26, -22, -18, -14, -10, -6, -2, 2, 6, 10, 14, 16], "eV": [0.0, 0.0, 0.0, 0.0, 0.0, 0.0, 0.0, 0.0, 0.02, 0.01, 0.01, 0.01, 0.01]}, "structures": {"about": "Cartesian positions in Å, both relaxed in r²SCAN. The doped one has the lowest site at the interface, and began from PET-MAD's relaxed structure. Atoms count from 1.", "cell": [[-7.6993, 0.0, 0.0], [-3.8496, -11.5489, 0.0], [0.0, 0.0, 59.9851]], "boundary_z": 36.85, "held_atoms": [1, 2, 9, 10, 17, 18, 25, 26, 33, 34, 41, 42, 49, 50, 51, 52, 53, 54, 55, 56, 57, 58, 59, 60, 201, 202, 203, 204, 205, 206, 208, 209, 235, 236, 237, 238, 239, 240, 242, 243], "clean": ["Si -3.858 -9.931 7.873", "Si -5.783 -1.884 9.159", "Si -9.633 -11.512 10.518", "Si -3.859 -3.852 11.878", "Si -3.859 -1.927 13.238", "Si -1.934 -5.774 14.599", "Si -1.934 -3.849 15.960", "Si -7.708 -7.699 17.322", "Si -3.858 -6.081 7.873", "Si -9.633 -9.583 9.159", "Si -9.633 -7.663 10.518", "Si -3.859 -0.001 11.878", "Si -7.708 -9.625 13.238", "Si -1.934 -1.924 14.599", "Si -5.784 -11.548 15.958", "Si -7.708 -3.849 17.321", "Si -7.708 -9.932 7.874", "Si -1.934 -1.884 9.160", "Si -5.783 -11.512 10.518", "Si -7.708 -3.851 11.878", "Si -7.708 -1.927 13.238", "Si -5.784 -5.774 14.599", "Si -5.784 -3.849 15.959", "Si -3.859 -7.699 17.322", "Si -7.708 -6.081 7.873", "Si -5.783 -9.584 9.159", "Si -5.783 -7.663 10.518", "Si -0.009 -0.001 11.878", "Si -3.859 -9.625 13.238", "Si -5.783 -1.924 14.598", "Si -9.633 -11.548 15.958", "Si -3.859 -3.849 17.321", "Si -7.708 -2.232 7.874", "Si -5.783 -5.734 9.159", "Si -5.783 -3.814 10.518", "Si -3.859 -7.701 11.877", "Si -3.859 -5.776 13.238", "Si -9.633 -9.622 14.599", "Si -9.633 -7.698 15.961", "Si -7.709 -11.548 17.319", "Si -3.858 -2.232 7.874", "Si -1.933 -5.734 9.159", "Si -1.934 -3.813 10.518", "Si -7.708 -7.701 11.877", "Si -7.708 -5.776 13.238", "Si -5.784 -9.622 14.599", "Si -5.784 -7.698 15.960", "Si -3.859 -11.548 17.318", "H -3.858 -11.405 7.670", "H -3.859 -9.365 6.500", "H -3.858 -5.515 6.500", "H -3.858 -7.554 7.671", "H -7.708 -9.365 6.501", "H -7.708 -11.405 7.671", "H -7.708 -7.554 7.670", "H -7.708 -5.514 6.500", "H -7.708 -3.705 7.672", "H -7.708 -1.666 6.501", "H -3.858 -1.666 6.501", "H -3.858 -3.705 7.672", "Si -7.708 -5.774 18.683", "Si -5.784 -9.627 20.043", "Si -5.783 -7.702 21.402", "Si -0.009 -0.003 22.768", "Si -3.858 -9.627 24.128", "Si -5.785 -1.927 25.503", "Si -5.781 -0.001 26.867", "Si -3.852 -3.879 28.206", "Si -7.708 -1.923 18.679", "Si -5.783 -5.774 20.045", "Si -5.784 -3.845 21.402", "Si -3.859 -7.702 22.764", "Si -3.860 -5.769 24.112", "Si -9.632 -9.630 25.491", "Si -9.638 -7.693 26.830", "Si -7.702 -11.546 28.231", "Si -3.859 -5.773 18.683", "Si -9.634 -9.626 20.043", "Si -9.633 -7.701 21.402", "Si -3.860 -0.003 22.767", "Si -7.709 -9.627 24.127", "Si -1.935 -1.923 25.498", "Si -5.781 -11.544 26.862", "Si -7.721 -3.861 28.213", "Si -3.859 -1.923 18.679", "Si -1.934 -5.773 20.044", "Si -1.934 -3.844 21.401", "Si -7.708 -7.703 22.762", "Si -7.708 -5.773 24.112", "Si -5.784 -9.626 25.488", "Si -5.784 -7.685 26.825", "Si -3.857 -11.543 28.232", "Si -7.709 -9.625 18.682", "Si -1.934 -1.922 20.039", "Si -1.934 -0.002 21.406", "Si -7.709 -3.843 22.763", "Si -7.708 -1.925 24.136", "Si -5.784 -5.766 25.470", "Si -5.787 -3.861 26.856", "Si -3.865 -7.692 28.187", "Si -3.859 -9.625 18.681", "Si -5.784 -1.923 20.040", "Si -5.785 -0.001 21.405", "Si -3.859 -3.842 22.761", "Si -3.861 -1.923 24.135", "Si -1.934 -5.775 25.467", "Si -1.935 -3.863 26.839", "Si -7.708 -7.675 28.177", "Si -3.834 -1.960 29.558", "Si -1.946 -5.809 30.969", "Si -1.917 -3.900 32.336", "Si -7.688 -7.703 33.789", "Si -7.536 -5.810 35.227", "Si -4.627 -9.305 37.504", "Si -7.704 -9.576 29.544", "Si -1.930 -1.958 30.955", "Si -5.820 -11.521 32.233", "Si -7.665 -3.937 33.686", "Si -7.725 -1.875 34.763", "Si -5.546 -5.709 36.749", "Si -7.713 -1.939 29.573", "Si -5.799 -5.791 30.933", "Si -5.770 -3.879 32.291", "Si -3.909 -7.658 33.743", "Si -3.757 -5.735 35.166", "Si -9.731 -9.607 36.410", "Si -3.865 -9.591 29.568", "Si -5.763 -1.968 30.894", "Si -9.607 -11.525 32.125", "Si -3.862 -3.886 33.678", "Si -3.902 -1.893 34.922", "Si -1.785 -5.181 36.422", "Si -3.862 -5.800 29.585", "Si -9.621 -9.547 30.902", "Si -9.637 -7.700 32.403", "Si -7.779 -11.535 33.571", "Si -7.758 -9.695 35.081", "Si -1.911 -1.661 36.153", "Si -7.728 -5.784 29.582", "Si -5.798 -9.578 30.922", "Si -5.808 -7.680 32.344", "Si -11.512 -11.526 33.430", "Si -3.900 -9.708 34.920", "Si -5.879 -1.820 36.225", "Si -10.914 -11.506 37.156", "Ti -4.500 -7.218 38.788", "Ti -10.299 -9.972 39.094", "Ti -1.637 -0.213 38.438", "Ti -7.243 -9.142 38.001", "Si -5.168 -9.632 39.776", "Si -9.566 -7.716 37.968", "Si -8.085 -11.374 38.860", "Ti -6.217 -5.627 41.394", "Ti -4.461 -8.285 41.789", "Ti -7.342 -10.124 41.067", "Ti -9.154 -7.418 40.612", "Si -3.677 -6.067 40.881", "Si -6.653 -7.752 40.055", "Si -9.891 -9.631 41.631", "Ti -6.252 -1.584 38.875", "Ti -4.589 -4.208 39.148", "Ti -7.573 -6.041 38.372", "Ti -1.547 -3.304 38.162", "Si -7.106 -3.908 39.760", "Si -3.768 -2.017 38.203", "Si -6.699 -3.687 37.422", "Si -2.442 -5.573 38.844", "Ti -4.274 -11.388 41.417", "Ti -6.360 -2.520 41.804", "Ti -1.608 -4.359 41.050", "Ti -3.332 -1.653 40.736", "Si -5.553 -0.270 40.892", "Si -0.796 -1.966 40.119", "Si -4.127 -3.877 41.646", "Si -5.817 -10.706 36.060", "Si -7.009 -7.982 42.409", "Ti -8.041 -3.951 44.092", "Ti -6.277 -6.632 44.466", "Ti -9.178 -8.443 43.778", "Ti -3.259 -5.760 43.397", "Si -8.807 -6.306 45.092", "Si -5.502 -4.405 43.543", "Si -8.435 -6.089 42.733", "Si -4.030 -7.981 44.320", "Ti -2.165 -2.271 46.767", "Ti -8.088 -4.965 47.145", "Ti -3.293 -6.780 46.456", "Ti -5.072 -4.099 46.066", "Si -2.927 -4.641 47.770", "Si -7.316 -2.735 46.230", "Si -2.535 -4.412 45.436", "Si -5.842 -6.319 47.005", "Ti -3.985 -0.604 49.421", "Ti -2.210 -3.310 49.804", "Ti -5.107 -5.107 49.157", "Ti -6.876 -2.434 48.763", "Si -4.719 -2.963 50.497", "Si -1.430 -1.076 48.913", "Si -4.356 -2.752 48.125", "Si -7.660 -4.658 49.681", "Ti -9.635 -10.484 52.133", "Ti -4.007 -1.614 52.528", "Ti -6.910 -3.435 51.829", "Ti -0.989 -0.756 51.433", "Si -6.541 -1.296 53.156", "Si -7.087 -10.945 51.591", "Si -6.147 -1.068 50.814", "Si -1.759 -2.974 52.371", "Si -4.125 -10.956 53.485", "Si -1.207 -2.220 42.437", "Ti -6.129 -9.712 44.083", "Ti -0.489 -0.851 44.480", "Ti -3.399 -2.672 43.774", "Ti -9.024 -11.529 43.401", "Si -3.029 -0.530 45.101", "Si -3.569 -10.170 43.543", "Si -2.627 -0.305 42.766", "Si -5.946 -2.209 44.328", "Ti -7.948 -8.043 46.763", "Ti -6.158 -10.738 47.150", "Ti -5.216 -1.004 46.460", "Ti -10.848 -9.870 46.065", "Si -8.703 -10.412 47.772", "Si -5.394 -8.511 46.228", "Si -8.310 -10.184 45.439", "Si -7.762 -0.543 47.011", "Ti -9.760 -6.379 49.422", "Ti -7.983 -9.082 49.804", "Ti -10.882 -10.882 49.160", "Ti -4.953 -8.207 48.763", "Si -10.494 -8.737 50.497", "Si -7.205 -6.851 48.911", "Si -10.134 -8.525 48.124", "Si -5.734 -10.431 49.683", "Ti -3.860 -4.710 52.133", "Ti -9.781 -7.388 52.528", "Ti -4.986 -9.209 51.829", "Ti -6.764 -6.531 51.433", "Si -4.616 -7.071 53.156", "Si -9.012 -5.170 51.591", "Si -4.222 -6.841 50.812", "Si -7.533 -8.748 52.371", "Si -6.050 -5.181 53.485"], "doped": ["Si -3.858 -9.931 7.735", "Si -5.783 -1.884 9.021", "Si -9.631 -11.512 10.381", "Si -3.856 -3.852 11.741", "Si -3.855 -1.927 13.102", "Si -1.929 -5.774 14.465", "Si -1.928 -3.849 15.826", "Si -7.702 -7.700 17.189", "Si -3.858 -6.081 7.735", "Si -9.633 -9.583 9.021", "Si -9.631 -7.662 10.380", "Si -3.856 -0.001 11.742", "Si -7.704 -9.625 13.102", "Si -1.929 -1.924 14.464", "Si -5.777 -11.548 15.825", "Si -7.702 -3.850 17.188", "Si -7.708 -9.932 7.735", "Si -1.934 -1.884 9.021", "Si -5.781 -11.512 10.381", "Si -7.705 -3.851 11.741", "Si -7.704 -1.927 13.102", "Si -5.779 -5.774 14.465", "Si -5.777 -3.849 15.826", "Si -3.852 -7.700 17.189", "Si -7.708 -6.081 7.735", "Si -5.783 -9.583 9.021", "Si -5.781 -7.663 10.381", "Si -0.006 -0.002 11.742", "Si -3.855 -9.625 13.102", "Si -5.779 -1.924 14.464", "Si -9.627 -11.548 15.825", "Si -3.852 -3.850 17.188", "Si -7.708 -2.232 7.736", "Si -5.783 -5.734 9.020", "Si -5.781 -3.814 10.381", "Si -3.856 -7.701 11.741", "Si -3.855 -5.776 13.103", "Si -9.628 -9.623 14.464", "Si -9.627 -7.699 15.827", "Si -7.702 -11.549 17.187", "Si -3.858 -2.232 7.736", "Si -1.933 -5.733 9.020", "Si -1.932 -3.813 10.381", "Si -7.706 -7.701 11.741", "Si -7.704 -5.776 13.103", "Si -5.779 -9.623 14.464", "Si -5.777 -7.699 15.827", "Si -3.852 -11.549 17.186", "H -3.858 -11.404 7.532", "H -3.859 -9.365 6.362", "H -3.858 -5.515 6.362", "H -3.858 -7.554 7.532", "H -7.708 -9.365 6.362", "H -7.708 -11.405 7.533", "H -7.708 -7.554 7.531", "H -7.708 -5.514 6.362", "H -7.708 -3.705 7.534", "H -7.708 -1.666 6.363", "H -3.858 -1.666 6.362", "H -3.858 -3.705 7.534", "Si -7.700 -5.774 18.550", "Si -5.775 -9.627 19.913", "Si -5.773 -7.702 21.272", "Si 0.002 -0.004 22.639", "Si -3.845 -9.627 23.998", "Si -5.771 -1.929 25.375", "Si -5.765 0.002 26.733", "Si -3.839 -3.877 28.087", "Si -7.700 -1.924 18.548", "Si -5.775 -5.775 19.912", "Si -5.774 -3.848 21.272", "Si -3.848 -7.701 22.635", "Si -3.847 -5.771 23.988", "Si -9.619 -9.628 25.361", "Si -9.623 -7.697 26.712", "Si -7.684 -11.549 28.093", "Si -3.850 -5.774 18.550", "Si -9.625 -9.626 19.913", "Si -9.623 -7.701 21.273", "Si -3.849 -0.004 22.639", "Si -7.696 -9.627 23.997", "Si -1.922 -1.929 25.366", "Si -5.764 -11.550 26.725", "Si -7.705 -3.860 28.093", "Si -3.851 -1.924 18.548", "Si -1.925 -5.774 19.913", "Si -1.923 -3.846 21.272", "Si -7.697 -7.703 22.633", "Si -7.696 -5.775 23.989", "Si -5.770 -9.626 25.359", "Si -5.769 -7.689 26.703", "Si -3.843 -11.546 28.096", "Si -7.700 -9.626 18.550", "Si -1.925 -1.924 19.910", "Si -1.924 -0.003 21.276", "Si -7.698 -3.847 22.634", "Si -7.695 -1.928 24.006", "Si -5.771 -5.768 25.348", "Si -5.773 -3.860 26.733", "Si -3.852 -7.698 28.070", "Si -3.851 -9.626 18.550", "Si -5.775 -1.924 19.910", "Si -5.774 -0.002 21.275", "Si -3.848 -3.845 22.633", "Si -3.849 -1.927 24.005", "Si -1.922 -5.778 25.347", "Si -1.921 -3.864 26.719", "Si -7.691 -7.681 28.060", "Si -3.821 -1.949 29.432", "Si -1.929 -5.809 30.845", "Si -1.898 -3.870 32.182", "Si -7.704 -7.736 33.644", "Si -7.656 -5.800 35.001", "Si -4.613 -9.319 37.488", "Si -7.679 -9.592 29.419", "Si -1.912 -1.933 30.820", "Si -5.803 -11.525 32.150", "Si -7.658 -3.899 33.538", "Si -7.707 -1.875 34.704", "Sn -5.516 -5.929 36.588", "Si -7.691 -1.931 29.448", "Si -5.782 -5.794 30.820", "Si -5.744 -3.873 32.171", "Si -3.858 -7.692 33.598", "Si -3.581 -5.741 34.939", "Si -9.725 -9.613 36.361", "Si -3.857 -9.606 29.444", "Si -5.744 -1.961 30.779", "Si -9.594 -11.532 32.036", "Si -3.822 -3.855 33.543", "Si -3.889 -1.904 34.862", "Si -1.759 -5.189 36.372", "Si -3.848 -5.802 29.464", "Si -9.604 -9.584 30.759", "Si -9.620 -7.738 32.232", "Si -7.769 -11.545 33.496", "Si -7.756 -9.697 35.006", "Si -1.896 -1.659 36.097", "Si -7.710 -5.785 29.461", "Si -5.782 -9.590 30.818", "Si -5.790 -7.685 32.234", "Si -11.493 -11.528 33.360", "Si -3.881 -9.705 34.855", "Si -5.868 -1.874 36.193", "Si -10.898 -11.515 37.108", "Ti -4.449 -7.279 38.854", "Ti -10.299 -9.971 39.065", "Ti -1.643 -0.222 38.393", "Ti -7.231 -9.120 37.988", "Si -5.172 -9.656 39.763", "Si -9.575 -7.700 37.936", "Si -8.085 -11.365 38.841", "Ti -6.223 -5.624 41.391", "Ti -4.468 -8.289 41.780", "Ti -7.349 -10.126 41.060", "Ti -9.154 -7.413 40.604", "Si -3.672 -6.056 40.894", "Si -6.646 -7.762 40.060", "Si -9.897 -9.630 41.617", "Ti -6.274 -1.571 38.855", "Ti -4.603 -4.196 39.162", "Ti -7.602 -6.025 38.446", "Ti -1.572 -3.303 38.138", "Si -7.114 -3.889 39.767", "Si -3.787 -2.012 38.187", "Si -6.773 -3.670 37.429", "Si -2.464 -5.569 38.843", "Ti -4.280 -11.391 41.413", "Ti -6.368 -2.511 41.801", "Ti -1.614 -4.352 41.056", "Ti -3.346 -1.648 40.728", "Si -5.562 -0.266 40.876", "Si -0.816 -1.961 40.106", "Si -4.135 -3.868 41.650", "Si -5.804 -10.685 36.006", "Si -7.014 -7.985 42.407", "Ti -8.049 -3.948 44.087", "Ti -6.280 -6.632 44.465", "Ti -9.184 -8.443 43.773", "Ti -3.263 -5.757 43.401", "Si -8.810 -6.305 45.090", "Si -5.509 -4.402 43.543", "Si -8.439 -6.089 42.732", "Si -4.034 -7.981 44.315", "Ti -2.170 -2.269 46.764", "Ti -8.090 -4.965 47.144", "Ti -3.296 -6.780 46.455", "Ti -5.075 -4.097 46.065", "Si -2.930 -4.640 47.770", "Si -7.320 -2.735 46.228", "Si -2.538 -4.411 45.437", "Si -5.844 -6.318 47.004", "Ti -3.987 -0.603 49.420", "Ti -2.212 -3.309 49.804", "Ti -5.109 -5.107 49.156", "Ti -6.878 -2.434 48.762", "Si -4.720 -2.963 50.496", "Si -1.432 -1.076 48.912", "Si -4.358 -2.751 48.124", "Si -7.661 -4.658 49.680", "Ti -9.635 -10.484 52.133", "Ti -4.007 -1.614 52.528", "Ti -6.910 -3.435 51.829", "Ti -0.989 -0.756 51.433", "Si -6.541 -1.296 53.156", "Si -7.087 -10.945 51.591", "Si -6.147 -1.068 50.813", "Si -1.759 -2.974 52.371", "Si -4.125 -10.956 53.485", "Si -1.215 -2.215 42.432", "Ti -6.131 -9.712 44.081", "Ti -0.493 -0.850 44.476", "Ti -3.403 -2.669 43.775", "Ti -9.029 -11.527 43.392", "Si -3.033 -0.528 45.099", "Si -3.572 -10.169 43.536", "Si -2.634 -0.304 42.761", "Si -5.951 -2.206 44.327", "Ti -7.949 -8.043 46.761", "Ti -6.161 -10.737 47.149", "Ti -5.219 -1.003 46.459", "Ti -10.850 -9.869 46.060", "Si -8.705 -10.411 47.770", "Si -5.396 -8.510 46.226", "Si -8.314 -10.183 45.435", "Si -7.765 -0.541 47.009", "Ti -9.761 -6.379 49.421", "Ti -7.985 -9.083 49.803", "Ti -10.884 -10.882 49.159", "Ti -4.954 -8.206 48.761", "Si -10.495 -8.737 50.496", "Si -7.206 -6.851 48.910", "Si -10.136 -8.526 48.123", "Si -5.735 -10.430 49.682", "Ti -3.860 -4.710 52.133", "Ti -9.781 -7.388 52.528", "Ti -4.986 -9.209 51.829", "Ti -6.764 -6.531 51.433", "Si -4.616 -7.071 53.156", "Si -9.012 -5.170 51.591", "Si -4.223 -6.841 50.812", "Si -7.533 -8.748 52.371", "Si -6.050 -5.181 53.485"]}, "run_times": ["r²SCAN relaxation in our DFT code, 20 runs (243 to 244 atoms): 325 to 691 s each on 16 vCPUs (AMD EPYC).", "search of the dopant's sites with the learned potential PET-MAD (243 atoms): 1,116 s on 16 vCPUs (Intel Xeon).", "r²SCAN single point in our DFT code, 17 runs (2 to 243 atoms): 3 to 481 s each on 16 vCPUs (AMD EPYC).", "r²SCAN single point in our DFT code, 14 runs (243 to 486 atoms): 267 to 683 s each on 32 vCPUs (AMD EPYC).", "HSE06 single point in our DFT code, 6 runs (243 atoms): 231 to 414 s each on 60 vCPUs (AMD EPYC, Intel Xeon).", "HSE06 single point in our DFT code, 6 runs (243 atoms): 135 to 201 s each on 32 vCPUs (AMD EPYC).", "r²SCAN relaxation in our DFT code, 4 runs (486 atoms): 587 to 749 s each on 32 vCPUs (AMD EPYC).", "r²SCAN band edges of a bulk crystal in our DFT code, 2 runs (2 atoms): 5 s each on 16 vCPUs (AMD EPYC).", "HSE06 band edges of a bulk crystal in our DFT code (2 atoms): 7 s on 16 vCPUs (AMD EPYC)."]}